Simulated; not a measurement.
{"formula": "C32H22CuN8O4S4", "space_group": "P1", "property": "effective masses", "method": {"name": "r²SCAN+rVV10 without spin–orbit coupling or phonons, as the bare bands' conductivity masses, averaged over each edge's carriers at 300 K", "program": "The DFT code and BoltzTraP2 26.3.1"}, "notes": ["A carrier's mass is the harmonic mean over directions.", "The distance to the next band is the least at one k-point, among the states within 0.1 eV of the edge.", "A density-of-states mass is that of one band with both spins which would hold as many carriers.", "The moments are held in their order, which a real crystal may have lost at 300 K. Another order, even of nearly the same energy, can halve or double a heavy mass.", "Values are capped at 50 mₑ. A heavier mass is only rough, and the interpolation's noise can make it far too light.", "Coordinates of k are in the reciprocal axes of the conventional cell.", "The remaining notes are on the crystal's structure and ground state.", "Without a U, the gap in r²SCAN+rVV10 of a compound with moments on an open d shell can be several times too narrow.", "r²SCAN+rVV10 can choose the wrong magnetic order, or give one to a crystal that really has none."], "caution": "Some of these results are doubtful; see the notes after them.", "structure": {"cell": {"a": 6.695, "b": 10.437, "c": 11.798, "alpha": 74.71, "beta": 87.37, "gamma": 77.87}, "sites": [["Cu", "1a", 0.0033, -0.0003, 0.0001], ["C", "1a", 0.1065, 0.752, 0.2189], ["C", "1a", 0.1109, 0.691, 0.1279], ["C", "1a", 0.1426, 0.6697, 0.3344], ["C", "1a", 0.1557, 0.5483, 0.151], ["C", "1a", 0.207, 0.672, 0.6943], ["C", "1a", 0.2773, 0.1398, 0.3934], ["C", "1a", 0.296, 0.4322, 0.6957], ["C", "1a", 0.298, 0.2454, 0.4402], ["C", "1a", 0.3264, 0.4931, 0.8714], ["C", "1a", 0.3629, 0.297, 0.7518], ["C", "1a", 0.3904, 0.3591, 0.931], ["C", "1a", 0.3809, 0.7441, 0.6559], ["C", "1a", 0.401, 0.8512, 0.7014], ["C", "1a", 0.4111, 0.2592, 0.8708], ["C", "1a", 0.4153, 0.1047, 0.3097], ["C", "1a", 0.4575, 0.3107, 0.4046], ["C", "1a", 0.5201, 0.7051, 0.5733], ["C", "1a", 0.5534, 0.9234, 0.6612], ["C", "1a", 0.5721, 0.1735, 0.2762], ["C", "1a", 0.5906, 0.7596, 0.1072], ["C", "1a", 0.6099, 0.6612, 0.0455], ["C", "1a", 0.6222, 0.7275, 0.2276], ["C", "1a", 0.6769, 0.7732, 0.535], ["C", "1a", 0.6631, 0.5264, 0.1074], ["C", "1a", 0.6756, 0.5917, 0.2884], ["C", "1a", 0.6873, 0.8836, 0.5779], ["C", "1a", 0.6969, 0.4908, 0.2286], ["C", "1a", 0.7659, 0.3439, 0.293], ["C", "1a", 0.8449, 0.4497, 0.8406], ["C", "1a", 0.8377, 0.3209, 0.663], ["C", "1a", 0.8899, 0.3068, 0.8676], ["C", "1a", 0.8854, 0.2428, 0.7791], ["O", "1a", 0.4987, 0.9279, 0.9368], ["O", "1a", 0.5464, 0.9885, 0.0936], ["O", "1a", 0.8121, 0.0806, 0.5357], ["O", "1a", 0.9973, 0.9048, 0.4897], ["N", "1a", 0.1715, 0.6003, 0.4293], ["N", "1a", 0.1946, 0.4308, 0.1689], ["N", "1a", 0.2802, 0.5271, 0.7557], ["N", "1a", 0.5417, 0.9015, 0.0415], ["N", "1a", 0.5916, 0.2734, 0.3248], ["N", "1a", 0.7975, 0.3844, 0.567], ["N", "1a", 0.8069, 0.5677, 0.8177], ["N", "1a", 0.8431, 0.9615, 0.5317], ["H", "1a", 0.1059, 0.7175, 0.7544], ["H", "1a", 0.1184, 0.6743, 0.6184], ["H", "1a", 0.1552, 0.0851, 0.4216], ["H", "1a", 0.1897, 0.2784, 0.5029], ["H", "1a", 0.2505, 0.4701, 0.604], ["H", "1a", 0.3043, 0.5767, 0.9122], ["H", "1a", 0.2972, 0.8794, 0.7681], ["H", "1a", 0.3746, 0.2219, 0.7025], ["H", "1a", 0.4006, 0.026, 0.2685], ["H", "1a", 0.4188, 0.3335, 0.0246], ["H", "1a", 0.4622, 0.1535, 0.9163], ["H", "1a", 0.4848, 0.3926, 0.4379], ["H", "1a", 0.5059, 0.6209, 0.5389], ["H", "1a", 0.5734, 1.0062, 0.6959], ["H", "1a", 0.592, 0.691, 0.951], ["H", "1a", 0.6087, 0.8077, 0.2715], ["H", "1a", 0.6845, 0.1509, 0.2114], ["H", "1a", 0.687, 0.4476, 0.0611], ["H", "1a", 0.7078, 0.563, 0.382], ["H", "1a", 0.7886, 0.7438, 0.4723], ["H", "1a", 0.8428, 0.3339, 0.3752], ["H", "1a", 0.8681, 0.29, 0.2384], ["S", "1a", 0.0597, 0.9259, 0.1972], ["S", "1a", 0.0653, 0.7837, 0.984], ["S", "1a", 0.9501, 0.217, 0.0112], ["S", "1a", 0.9322, 0.0689, 0.805]], "relaxed_in": "r²SCAN+rVV10", "starting_structure": "a measured one from the Crystallography Open Database"}, "values": {"electron_mass_mₑ": 4.5, "electron_masses_by_direction_mₑ": {"along c": 1.8, "at 3° from a": 11, "at 2° from the normal to the ac plane": "over 50"}, "electron_density_of_states_mass_mₑ": 3.7, "effective_density_of_conduction_states_at_300_K_per_cm3": 1.8e+20, "conduction_bottom_at": "zone-boundary point k = (0, 0.5, 0.5)", "distance_to_the_next_conduction_band_of_its_spin_eV": 0.06, "distance_to_the_conduction_bottom_of_the_other_spin_eV": 0.1, "hole_mass_mₑ": 14, "hole_masses_by_direction_mₑ": {"at 14° from [011]": 7.6, "at 6° from [01−1]": 14, "normal to the bc plane": "over 50"}, "hole_density_of_states_mass_mₑ": 5.4, "effective_density_of_valence_states_at_300_K_per_cm3": 3.2e+20, "valence_top_at": "zone-boundary point k = (0.5, 0, 0)", "distance_to_the_next_valence_band_of_its_spin_eV": 0.26, "distance_to_the_valence_top_of_the_other_spin_eV": 0.23}, "ground_state": {"method": "r²SCAN+rVV10", "program": "dft", "energy_above_hull_meV_per_atom": 365, "magnetic_order": "ferromagnetic", "kind_of_order_is_decided_in_this_method": false}, "notes_on_the_results": {"notes": ["Electrons, whose edge lies at the zone-boundary point k = (0, 0.5, 0.5): 1.76 mₑ along c, 11.3 at 3° from a and 83 at 2° from the normal to the ac plane, with a harmonic mean of 4.49. Their density-of-states mass, that of one band with both spins which would hold as many carriers as all their valleys do, is 3.68 mₑ. At the edge's own wavevector, the next band of its spin lies 0.19 eV higher. Among the states within 0.1 eV of the edge, that vertical distance falls to about 0.06 eV. The other spin's edge lies about 0.10 eV higher.", "Holes, whose edge lies at the zone-boundary point k = (0.5, 0, 0): 7.57 mₑ at 14° from [011], 13.5 at 6° from [01−1] and 380 normal to the bc plane, with a harmonic mean of 14.4. Their density-of-states mass, that of one band with both spins which would hold as many carriers as all their valleys do, is 5.42 mₑ. At the edge's own wavevector, the next band of its spin lies 0.36 eV lower. Among the states within 0.1 eV of the edge, that vertical distance falls to about 0.26 eV. The other spin's edge lies about 0.23 eV lower.", "HSE06 puts the conduction bottom at zone-boundary point k = (0, 0, 0.5), so the electrons' masses may differ from these.", "HSE06 puts the valence top at zone-boundary point k = (0, 0.5, 0), so the holes' masses may differ from these.", "The gap of these bands, 0.67 eV, is well under HSE06's, 1.67, but HSE06 can overstate the gaps of such compounds, so either may be the nearer.", "The remaining notes are on the crystal's structure and ground state.", "Its volume ends 6% smaller than in the measured structure from which it began. The calculation leaves out thermal and zero-point expansion.", "The magnetic order is undecided, since the lowest states are too close to rank with confidence.", "The gap depends on the order: in r²SCAN+rVV10 and on the same k-points, another state, with opposed spins and no net moment, has a gap that is 0.08 eV wider."], "on_the_method": {"known_error": "We have no test on magnets or on crystals of molecules or on bands as narrow as its electrons' and holes', whose masses depend strongly on the functional, and whose real carriers often hop as small polarons."}}, "run_times": {"this_property": ["r²SCAN+rVV10 single point with band energies, 5 runs (71 atoms, 72 k-points, spin-polarised): from 4.1 min (bands at 37 k-points) to 18 min (bands at 320 k-points) on 16 vCPUs, summing to 52 min.", "BoltzTraP2, band interpolation and Boltzmann transport (71 atoms, 8 bands, 555 irreducible k-points): 5 s on 4 vCPUs (AMD EPYC).", "Together these used 14 vCPU-hours."]}}